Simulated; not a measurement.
{"formula": "LiLaTh2N4", "space_group": "Cmcm", "property": "Bader charges", "method": {"name": "r²SCAN, with Bader's analysis of the density", "program": "our DFT code", "known_error": "In our tests on over 100 crystals, our DFT code's and VASP's mean charges of an element differed by 0.01 e in the median, and by about 0.3 e at most, in perchlorates, where our DFT code's match a calculation with all the electrons."}, "notes": ["A Bader charge is not an oxidation state: in a salt it's usually smaller, and in an alloy it also counts how the atoms share the space.", "Our own script averages the atoms' charges, and gives any maximum of the density on a bond between two like atoms of a non-metal or metalloid to those atoms.", "The values leave out spin–orbit coupling.", "The remaining notes are on the crystal's structure and ground state.", "With spin–orbit coupling a gap in r²SCAN is usually too narrow, so it needn't be nearer the real one than the gap without."], "values": {"mean_charges_e": {"Li": 0.84, "La": 1.88, "Th": 2.35, "N": -1.85}, "mean_basin_volumes_Å3": {"Li": 2.9, "La": 21.1, "Th": 18.8, "N": 16.8}}, "structure": {"cell": {"a": 3.655, "b": 11.86, "c": 11.883}, "sites": [["Li", "4c", 0, 0.167, 0.25], ["La", "4c", 0, 0.9, 0.25], ["Th", "8f", 0, 0.3679, 0.5598], ["N", "4a", 0, 0, 0], ["N", "4c", 0, 0.5471, 0.25], ["N", "8f", 0, 0.2602, 0.1132]], "relaxed_in": "r²SCAN", "starting_structure": "a calculated one from the Alexandria database"}, "ground_state": {"method": "r²SCAN", "program": "our DFT code", "energy_above_hull_meV_per_atom": 3, "magnetic_order": "none"}, "notes_on_the_results": {"notes": ["The remaining notes are on the crystal's structure and ground state.", "At its size, the gap in r²SCAN is typically 20 to 40% too narrow, by our tests, and can be under half the real one."]}, "run_times": {"this_property": ["Our DFT code, r²SCAN single point with Bader charges (16 atoms, 180 k-points): 52 s on 4 vCPUs (Intel Xeon)."]}}